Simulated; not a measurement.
{"formula": "Sr7Os4O19", "space_group": "C2/m", "property": "band gap", "method": {"name": "HSE06, without phonons or spin–orbit coupling", "program": "dft", "known_error": "In our one test on a magnet of a 4d or 5d metal HSE06's gap was about 2 eV wider than the measured one, and in 44 magnetic insulators of 3d metals it missed by 0.7 eV on average."}, "notes": ["Whether the gap is direct is judged in the zone of the magnetic cell, which is twice as large as the crystal's primitive cell and folds its bands.", "HSE06 with spin–orbit coupling isn't set up here for magnets.", "Spin–orbit coupling, which is left out, may change this gap.", "The remaining notes are on the crystal's structure and ground state.", "Without a U, r²SCAN can turn an insulating oxide or halide with moments into a metal.", "The magnetic orders were compared without spin–orbit coupling, which is strong on Os, and can change which is lowest.", "r²SCAN can give a metal moments that are too large, or that the real one lacks, and can choose the wrong order."], "caution": "Some of these results are doubtful; see the notes after them.", "structure": {"cell": {"a": 13.645, "b": 5.569, "c": 10.387, "beta": 98.66}, "sites": [["Sr", "2a", 0, 0, 0], ["Sr", "4i", 0.0832, 0, 0.6674], ["Sr", "4i", 0.2934, 0, 0.9113], ["Sr", "4i", 0.3606, 0, 0.5448], ["Os", "4i", 0.1695, 0, 0.2822], ["Os", "4i", 0.4654, 0, 0.1771], ["O", "2b", 0, 0.5, 0], ["O", "4i", 0.103, 0, 0.4316], ["O", "4i", 0.1981, 0, 0.1175], ["O", "4i", 0.4535, 0, 0.3552], ["O", "8j", 0.0709, 0.2541, 0.2158], ["O", "8j", 0.1263, 0.2542, 0.8753], ["O", "8j", 0.2428, 0.2614, 0.6518]], "relaxed_in": "r²SCAN", "starting_structure": "a calculated one from the Materials Cloud three-dimensional crystals database, as copied in the data set Massive Atomic Diversity"}, "values": {"band_gap_eV": 0.42, "gap_type": "indirect, but nearly direct", "least_direct_gap_eV": 0.44, "band_gap_with_spin_orbit_eV": null}, "ground_state": {"method": "r²SCAN", "program": "dft", "energy_above_hull_meV_per_atom": 0, "band_gap_eV": 0.0, "band_gap_with_spin_orbit_eV": 0.0, "magnetic_order": "antiferromagnetic"}, "notes_on_the_results": {"notes": ["HSE06 can hold up moments and open a false gap in a compound of a 4d or 5d metal that is really a metal, as many ruthenates and molybdates are.", "The remaining notes are on the crystal's structure and ground state.", "Against the structure on which the magnetic orders were first compared, the lowest one's relaxation shifts atoms by up to 0.05 Å."]}, "run_times": {"this_property": ["HSE06 single point with band energies, 2 runs (60 atoms, 8 k-points, spin-polarised): 2.8 min (bands at 6 k-points) and 5.6 min (bands at 5 k-points) on 32 vCPUs.", "PBEsol+U single point, 8 runs (60 atoms, 4 k-points, spin-polarised): 21 to 61 s each on 4 vCPUs (AMD EPYC), summing to 5.2 min.", "PBEsol+U search for the lowest filling of the orbitals (60 atoms, 4 k-points, spin-polarised, light settings): 3.6 min on 16 vCPUs (AMD EPYC).", "HSE06 single point with band energies (60 atoms, 8 k-points, bands at 6 k-points, spin-polarised): 30 min on 32 vCPUs (Intel Xeon).", "Together these used 22 vCPU-hours."]}}